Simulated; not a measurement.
{"material": "amorphous SiO₂/largely crystalline HfO₂ with an oxide layer of Dy, at 10.9×10¹⁴ cations/cm²", "family": "thinner and thicker dipole layers between amorphous silica and largely crystalline hafnia", "design": {"dopant": "Dy", "codopant": null, "share": 50, "cations": 12}, "added_cations_1e14_per_cm2": {"Dy": 10.88}, "method": "Learned potentials made this structure. NEP89 quenched the two films, and PET-MAD relaxed them, and then, with every mass set to 25 u, melted the middle of the stack at 5000 K, held it at 3200 K for 4.5 ps, cooled it to 1400 K in 9 ps and then to 100 K, and relaxed it. r²SCAN in our DFT code at 500 eV (PAW, Γ point, dipole correction) then relaxed it for up to 12 steps, towards 0.12 eV/Å. Atoms tagged 0 stayed where the potentials put them, and those tagged 2 moved as one body. The undoped stacks' and crystalline oxides' values were calculated beforehand in our DFT code, with the same PAW files. A threshold shift is the vacuum step of a blank, which is the same stack with a layer of HfO₂, less this stack's. The learned potential is poor for open 4f shells, so it melted Y in place of Dy, and only the DFT relaxation tells the two apart. There Dy is trivalent, with its 4f electrons held in the core, so their levels are left out of the gap. The blank's layer has as many cations as this one. What HSE06 adds to the blank is taken from a blank with eight. No cell was tested for whether bonds still join the silica to the hafnia.", "check_against_measurements": "At this dose the method failed its check. With La, Al and Y, mean shifts from the blank were 0.37 V off, where predicting no shift gives 0.29, though the three came out in the measured order. From the stack with no layer, which wasn't the check's zero, they were 0.20 V off. The measured values were interpolated or scaled from other doses, and the other elements and quantities are unchecked at this one. Measured with Dy alone, in other stacks: about −0.25 V from a 1 nm cap, of which an unknown share reached the interface (Van Elshocht et al., Journal of Vacuum Science and Technology B 27, 209, 2009).", "limits": "There is no silicon channel, gate metal or fixed charge, and the layer was put at the interface by hand. The potentials have no explicit long-range electrostatics. PET-MAD's energies favour large dipoles more than r²SCAN's do, so it probably exaggerates differences between layers. The slab's free faces can set its gap. The melt's height is fixed by an assumed volume for each oxide, which the added thickness mostly repeats.", "note": "This is one small glass. Its step scatters from glass to glass by 0.6 to 1.2 V, depending on the layer, so only the mean of many is a prediction. A state's shares are as our DFT code divides it among the atoms, and another division would give other shares.", "caution": "Some of these results are doubtful; see the notes after them.", "zero_of_the_shifts": "The blank only adds HfO₂ to HfO₂, which should shift nothing, yet its vacuum step lies 0.41 ± 0.05 V from that of the stack with no layer, for an unknown cause. So the zero of these shifts is unsure by about that much, and those from the blank were mostly more negative than the measured ones.", "threshold_shift_of_all_cells_V": {"mean": -0.648, "standard_error": 0.07, "cells": 127, "mean_from_the_stack_with_no_layer": -0.243}, "r2SCAN": {"vacuum_step_hafnia_less_silica_eV": -2.031, "slab_gap_eV": 3.572, "highest_filled_state_shares": {"Si": 0.02, "O": 0.95, "Hf": 0.01, "Dy": 0.01}, "lowest_empty_state_shares": {"Si": 0.0, "O": 0.41, "Hf": 0.59, "Dy": 0.0}, "threshold_shift_V": 0.515, "largest_force_left_eV_per_angstrom": 0.071, "dopants": {"Dy": {"effective_coordination_number": 5.44, "oxygen_bond_angstrom": 2.27, "share_of_its_oxygens_on_Si": 0.51, "share_of_its_oxygens_on_Hf": 0.53}}, "Si_O_Si_bridges": 36, "oxygens_on_one_Si": 24, "O_O_bonds": 0}, "structure_from_the_learned_potentials": {"cell_angstrom": [10.5, 10.5, 31.0], "elements": "Si Si O O O Si O Si Si O O Si O O Si O O O O O O Si O O Si Si Si Si O O O Si O O O O Si O Si O O O O O Si O O O Si O O Si O Si O O Si O O O Si O Si O O O O O Si O Si O Hf O Hf O O O O O O O O O Hf Hf Hf Hf O O O O O O O Hf Hf Hf O O O O O Hf Hf O O O O Hf O Hf O O O Hf O Hf Hf O Hf O O Hf O O O O Hf Hf Hf O Hf O O O O O Hf O Hf O O O Dy Dy O O Dy O O O O O O O Dy O O Dy O Dy O Dy Dy Dy O O Dy Dy O O O Dy", "tags": "110100111011100001001011010000100110001000000011011111000101111100111011111111111121212121222112112221222221222212122122121212212121112121111222111111111111111111111111111111", "positions_angstrom": [[0.162, 2.518, 13.446], [9.473, 6.9, 11.718], [6.332, 1.3, 5.411], [2.789, 5.19, 12.814], [5.314, 8.679, 8.618], [4.929, 1.329, 6.265], [1.684, 2.471, 14.062], [7.347, 5.177, 9.969], [0.185, 9.87, 17.097], [9.841, 3.925, 7.138], [6.255, 4.5, 10.847], [9.428, 4.269, 15.44], [4.166, 2.122, 11.936], [1.359, 10.039, 5.658], [8.41, 9.022, 7.605], [3.289, 8.158, 5.838], [5.456, 6.79, 6.634], [8.404, 6.088, 10.81], [3.045, 9.826, 7.851], [9.927, 9.384, 7.176], [4.489, 6.418, 10.427], [8.284, 3.799, 7.6], [2.129, 1.287, 10.352], [8.748, 5.634, 15.946], [10.483, 0.13, 6.303], [2.182, 9.09, 12.887], [7.74, 1.018, 6.185], [6.879, 6.454, 7.329], [4.402, 2.863, 6.345], [0.426, 1.409, 7.173], [9.415, 9.532, 18.066], [3.821, 6.833, 6.617], [3.861, 0.31, 5.574], [9.006, 2.394, 17.979], [1.052, 8.464, 20.188], [8.003, 7.577, 7.0], [0.567, 2.962, 7.564], [3.082, 6.84, 8.095], [0.574, 1.79, 10.36], [7.867, 2.301, 7.172], [8.279, 9.181, 9.197], [9.19, 0.723, 5.432], [6.716, 6.516, 8.948], [3.444, 5.372, 5.991], [4.472, 10.071, 8.624], [1.948, 3.514, 6.99], [8.094, 3.28, 15.45], [4.42, 10.494, 10.196], [2.856, 9.693, 6.22], [2.433, 7.737, 12.012], [8.166, 10.012, 11.691], [3.45, 5.841, 9.329], [8.585, 7.256, 13.103], [6.979, 6.934, 13.637], [8.104, 3.951, 9.192], [0.556, 2.949, 9.182], [3.469, 4.04, 6.94], [3.16, 10.362, 12.374], [7.447, 10.14, 6.967], [10.067, 3.988, 13.935], [7.489, 2.253, 18.45], [0.198, 0.94, 16.712], [1.946, 6.165, 11.828], [0.214, 2.439, 11.803], [3.98, 4.497, 8.445], [5.157, 0.792, 7.798], [2.133, 5.621, 10.275], [0.201, 3.866, 16.398], [3.463, 0.91, 11.146], [7.414, 4.981, 6.904], [9.168, 9.689, 10.494], [9.894, 8.265, 10.937], [7.811, 6.684, 21.512], [9.197, 8.151, 21.941], [7.695, 1.66, 21.507], [1.251, 1.073, 19.282], [9.082, 0.244, 20.825], [6.111, 5.491, 21.136], [6.471, 5.393, 13.52], [0.052, 8.923, 15.772], [7.394, 2.944, 19.932], [9.514, 2.755, 21.923], [2.35, 9.642, 25.58], [7.721, 7.916, 19.82], [2.348, 2.958, 24.055], [4.518, 6.776, 17.732], [5.847, 8.207, 24.06], [1.982, 7.966, 15.937], [4.098, 6.804, 23.574], [5.879, 2.746, 22.026], [9.349, 9.638, 25.585], [7.597, 9.326, 23.768], [2.347, 1.582, 25.527], [9.901, 6.983, 18.789], [2.545, 2.787, 17.123], [4.1, 0.293, 25.152], [2.518, 9.789, 19.525], [0.737, 2.618, 17.946], [2.348, 6.833, 25.53], [0.598, 9.326, 23.765], [0.601, 6.805, 23.574], [6.126, 8.342, 17.599], [0.598, 4.076, 23.762], [5.848, 2.959, 24.055], [7.599, 0.292, 25.153], [2.346, 4.391, 25.581], [7.596, 6.806, 23.574], [9.378, 5.469, 21.409], [4.097, 1.555, 23.571], [7.598, 5.542, 25.154], [0.6, 1.554, 23.569], [9.348, 2.958, 24.054], [2.323, 6.749, 17.805], [5.849, 4.387, 25.584], [5.825, 7.911, 21.892], [4.098, 5.542, 25.156], [7.599, 1.554, 23.57], [9.546, 8.848, 20.05], [0.599, 5.542, 25.152], [9.348, 6.829, 25.528], [0.654, 4.543, 21.552], [4.098, 4.076, 23.767], [2.072, 6.008, 21.219], [9.348, 8.208, 24.059], [2.796, 9.019, 14.384], [4.101, 9.328, 23.763], [9.348, 1.578, 25.523], [0.775, 4.281, 19.502], [2.349, 8.209, 24.058], [4.386, 1.516, 21.26], [0.599, 0.293, 25.151], [2.725, 0.205, 21.35], [4.329, 6.678, 21.255], [6.911, 0.761, 18.272], [5.848, 9.636, 25.589], [3.98, 8.174, 19.88], [9.349, 4.389, 25.582], [2.031, 2.985, 21.907], [5.784, 4.362, 19.483], [4.481, 2.818, 19.719], [1.187, 6.421, 19.308], [5.849, 1.576, 25.522], [7.599, 4.076, 23.765], [5.845, 6.828, 25.53], [4.448, 1.795, 17.595], [5.631, 9.152, 15.478], [4.724, 0.664, 15.751], [6.83, 7.197, 15.253], [9.201, 9.63, 13.594], [4.19, 5.615, 19.494], [1.574, 6.32, 15.117], [6.318, 3.162, 17.66], [6.074, 0.409, 21.147], [7.652, 10.031, 15.138], [0.324, 6.123, 12.075], [4.528, 3.444, 14.456], [6.316, 4.693, 15.69], [4.218, 0.245, 19.102], [6.453, 5.73, 18.04], [3.615, 1.474, 14.092], [3.919, 8.169, 16.452], [2.456, 4.423, 15.252], [10.143, 0.45, 10.089], [8.587, 1.256, 15.961], [6.016, 9.413, 19.514], [8.11, 7.216, 17.368], [4.316, 5.335, 16.412], [0.692, 9.597, 12.879], [0.673, 1.212, 21.412], [4.786, 4.345, 12.365], [9.7, 1.329, 14.025], [6.055, 7.996, 12.844], [1.665, 9.435, 17.644], [5.884, 8.034, 10.542]]}, "structure_after_r2SCAN": {"cell_angstrom": [10.5, 10.5, 31.0], "elements": "Si Si O O O Si O Si Si O O Si O O Si O O O O O O Si O O Si Si Si Si O O O Si O O O O Si O Si O O O O O Si O O O Si O O Si O Si O O Si O O O Si O Si O O O O O Si O Si O Hf O Hf O O O O O O O O O Hf Hf Hf Hf O O O O O O O Hf Hf Hf O O O O O Hf Hf O O O O Hf O Hf O O O Hf O Hf Hf O Hf O O Hf O O O O Hf Hf Hf O Hf O O O O O Hf O Hf O O O Dy Dy O O Dy O O O O O O O Dy O O Dy O Dy O Dy Dy Dy O O Dy Dy O O O Dy", "tags": "110100111011100001001011010000100110001000000011011111000101111100111011111111111121212121222112112221222221222212122122121212212121112121111222111111111111111111111111111111", "positions_angstrom": [[0.039, 2.555, 13.361], [9.388, 6.898, 11.723], [6.332, 1.3, 5.411], [2.712, 5.257, 12.791], [5.314, 8.679, 8.618], [4.929, 1.329, 6.265], [1.553, 2.56, 13.994], [7.3, 5.146, 9.959], [0.098, 10.01, 16.944], [9.841, 3.925, 7.138], [6.191, 4.424, 10.77], [9.268, 4.324, 15.289], [4.084, 2.188, 11.876], [1.359, 10.039, 5.658], [8.41, 9.022, 7.605], [3.289, 8.158, 5.838], [5.456, 6.79, 6.634], [8.283, 6.092, 10.856], [3.045, 9.826, 7.851], [9.927, 9.384, 7.176], [4.484, 6.404, 10.44], [8.284, 3.799, 7.6], [2.092, 1.257, 10.299], [8.581, 5.682, 15.802], [10.483, 0.13, 6.303], [2.087, 9.171, 12.775], [7.74, 1.018, 6.185], [6.879, 6.454, 7.329], [4.402, 2.863, 6.345], [0.426, 1.409, 7.173], [9.316, 9.739, 17.91], [3.821, 6.833, 6.617], [3.861, 0.31, 5.574], [8.869, 2.47, 17.84], [0.881, 8.604, 20.036], [8.003, 7.577, 7.0], [0.567, 2.962, 7.564], [3.082, 6.84, 8.095], [0.545, 1.77, 10.319], [7.867, 2.301, 7.172], [8.279, 9.181, 9.197], [9.19, 0.723, 5.432], [6.716, 6.516, 8.948], [3.444, 5.372, 5.991], [4.472, 10.071, 8.624], [1.948, 3.514, 6.99], [7.949, 3.314, 15.324], [4.424, 10.535, 10.178], [2.856, 9.693, 6.22], [2.315, 7.793, 11.928], [8.12, 10.051, 11.656], [3.447, 5.842, 9.323], [8.502, 7.281, 13.104], [6.88, 6.986, 13.592], [8.104, 3.951, 9.192], [0.556, 2.949, 9.182], [3.469, 4.04, 6.94], [3.128, 10.407, 12.319], [7.447, 10.14, 6.967], [9.886, 4.018, 13.783], [7.349, 2.359, 18.302], [0.121, 1.073, 16.54], [1.87, 6.209, 11.784], [0.144, 2.435, 11.737], [3.98, 4.497, 8.445], [5.157, 0.792, 7.798], [2.113, 5.636, 10.25], [0.063, 3.954, 16.231], [3.439, 0.943, 11.089], [7.414, 4.981, 6.904], [9.142, 9.706, 10.487], [9.813, 8.26, 10.956], [7.645, 6.826, 21.311], [9.014, 8.305, 21.746], [7.519, 1.775, 21.305], [1.121, 1.201, 19.115], [8.919, 0.381, 20.65], [5.948, 5.633, 20.979], [6.366, 5.461, 13.404], [-0.058, 9.046, 15.632], [7.258, 3.094, 19.764], [9.342, 2.904, 21.724], [2.17, 9.804, 25.37], [7.585, 8.024, 19.61], [2.167, 3.12, 23.844], [4.382, 6.862, 17.571], [5.667, 8.369, 23.85], [1.836, 8.034, 15.808], [3.918, 6.966, 23.364], [5.688, 2.907, 21.806], [9.169, 9.8, 25.374], [7.417, 9.488, 23.557], [2.167, 1.744, 25.317], [9.77, 7.147, 18.568], [2.435, 2.886, 16.957], [3.92, 0.455, 24.942], [2.361, 9.916, 19.392], [0.628, 2.738, 17.765], [2.168, 6.994, 25.319], [0.418, 9.487, 23.554], [0.421, 6.967, 23.363], [5.952, 8.447, 17.47], [0.418, 4.238, 23.551], [5.668, 3.121, 23.844], [7.419, 0.453, 24.943], [2.165, 4.552, 25.371], [7.416, 6.968, 23.364], [9.212, 5.627, 21.187], [3.917, 1.716, 23.36], [7.418, 5.704, 24.943], [0.42, 1.716, 23.358], [9.168, 3.12, 23.844], [2.177, 6.841, 17.648], [5.669, 4.549, 25.373], [5.657, 8.077, 21.662], [3.917, 5.704, 24.945], [7.419, 1.716, 23.36], [9.386, 8.986, 19.844], [0.419, 5.703, 24.942], [9.168, 6.991, 25.317], [0.481, 4.663, 21.336], [3.918, 4.238, 23.556], [1.913, 6.132, 21.052], [9.168, 8.37, 23.848], [2.656, 9.079, 14.281], [3.921, 9.49, 23.553], [9.168, 1.74, 25.313], [0.621, 4.427, 19.302], [2.169, 8.37, 23.847], [4.202, 1.637, 21.065], [0.419, 0.455, 24.94], [2.524, 0.327, 21.217], [4.154, 6.8, 21.075], [6.746, 0.868, 18.221], [5.667, 9.798, 25.378], [3.793, 8.298, 19.711], [9.169, 4.55, 25.371], [1.857, 3.118, 21.705], [5.62, 4.464, 19.35], [4.299, 2.95, 19.537], [1.025, 6.56, 19.135], [5.669, 1.738, 25.311], [7.419, 4.238, 23.554], [5.665, 6.989, 25.319], [4.326, 1.882, 17.448], [5.492, 9.213, 15.306], [4.604, 0.71, 15.639], [6.659, 7.212, 15.201], [9.135, 9.655, 13.545], [4.03, 5.725, 19.346], [1.396, 6.408, 14.979], [6.171, 3.242, 17.502], [5.901, 0.537, 21.024], [7.57, 10.015, 15.093], [0.248, 6.117, 12.026], [4.447, 3.502, 14.374], [6.177, 4.738, 15.564], [4.066, 0.398, 19.039], [6.305, 5.813, 17.906], [3.478, 1.564, 14.009], [3.786, 8.221, 16.284], [2.347, 4.526, 15.114], [10.118, 0.439, 10.035], [8.47, 1.296, 15.853], [5.834, 9.497, 19.414], [7.908, 7.293, 17.224], [4.17, 5.409, 16.275], [0.616, 9.731, 12.733], [0.485, 1.333, 21.221], [4.7, 4.39, 12.273], [9.583, 1.364, 13.947], [5.993, 8.099, 12.83], [1.565, 9.556, 17.5], [5.92, 8.016, 10.511]]}, "notes_on_the_results": {"known_limit": "Where our DFT code holds a lanthanide's 4f shell in the core, it uses pslibrary's PAW files with an added f projector. That projector was set by agreement with VASP, so a repeat in VASP isn't wholly independent. "}, "run_times": ["melt and quench of 2 cells with the learned potential PET-MAD, 64 runs (174 atoms): 2,479 to 5,408 s each on 4 vCPUs (AMD EPYC, Intel Xeon).", "r²SCAN relaxation in our DFT code, 127 runs (174 atoms): 151 to 1,354 s each on 16 vCPUs (AMD EPYC, Intel Xeon).", "HSE06 single point in our DFT code, 4 runs (174 atoms): 646 to 1,273 s each on 16 vCPUs (AMD EPYC, Intel Xeon)."]}